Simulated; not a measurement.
{"formula": "Ru2Ge3", "space_group": "P-4c2", "property": "relaxed structure and ground state", "method": {"name": "BLYP", "program": "dft", "in_general": "The crystal is relaxed with density functional theory in a plane-wave PAW code, using BLYP, a GGA functional, with spin. DFT starts from a learned potential's guess (PET-MAD or PET-OMat) where that lies near the starting structure, and from the starting structure too where the guess goes far. A few collinear magnetic orders are tried wherever a moment survives, and the relaxation keeps the starting symmetry unless such an order lowers it. All this is at 0 K, for perfectly ordered crystals, without zero-point energy, spin–orbit coupling, a Hubbard U or long-range dispersion forces."}, "structure": {"cell": {"a": 5.88, "c": 9.61}, "sites": [["Ru", "2a", 0, 0, 0.25], ["Ru", "2d", 0.5, 0.5, 0], ["Ru", "4i", 0, 0.5, 0.119], ["Ge", "4e", 0.3228, 0.3228, 0.25], ["Ge", "8j", 0.1565, 0.277, 0.9162]], "relaxed_in": "BLYP", "starting_structure": "a calculated one from the Materials Project", "before_relaxation": {"space_group": "P-4c2", "cell": {"a": 5.739, "c": 9.28}, "sites": [["Ru", "2a", 0, 0, 0.25], ["Ru", "2d", 0.5, 0.5, 0], ["Ru", "4i", 0, 0.5, 0.1235], ["Ge", "4e", 0.3267, 0.3267, 0.25], ["Ge", "8j", 0.1515, 0.2824, 0.9144]]}}, "values": {"volume_Å3_per_atom": 16.61, "density_g_per_cm3": 8.4, "formation_energy_eV_per_atom": -0.177, "band_gap_eV": 0.42, "least_direct_gap_eV": 0.42, "magnetic_order": "none"}, "notes_on_the_results": {"notes": ["Relaxed Ru₂Ge₃: space group P-4c2, 20 atoms in the primitive cell, 16.61 Å³ per atom, 8.40 g/cm³", "Neighbours: Ru1 has 6 Ge (4 at 2.46 and 2 at 2.68 Å) and 4 Ru at 3.20 Å. Ru2 has 8 Ge (4 at 2.54 and 4 at 2.82 Å) and 4 Ru at 3.15 Å. Ru3 has 6 Ge (2 at 2.50, 2 at 2.52 and 2 at 2.62 Å) and 4 Ru (2 at 3.15 and 2 at 3.20 Å). Ge1 has 5 Ru (2 at 2.50, 1 at 2.68 and 2 at 2.82 Å) and 3 Ge (1 at 2.95 and 2 at 3.01 Å). Ge2 has 4 Ru at 2.46 to 2.62 Å.", "Formation energy: −0.177 eV per atom, from hcp Ru (space group P6_3/mmc) and Ge (space group Fd-3m).", "Magnetism: no moments survive from a start with parallel spins.", "Band gap (BLYP): 0.42 eV, direct, at Γ."]}, "run_times": {"this_calculation": ["BLYP single point, 2 runs (20 atoms): 18 s (128 k-points) and 24 s (36 k-points, spin-polarised) on 4 vCPUs (AMD EPYC).", "BLYP relaxation (20 atoms, 75 k-points, 6 steps): 29 s on 4 vCPUs (AMD EPYC).", "BLYP single point with band energies (20 atoms, 64 k-points, bands at 63 k-points): 20 s on 16 vCPUs (Intel Xeon).", "BLYP single point with band energies (20 atoms, 64 k-points, bands at 3 k-points): 11 s on 4 vCPUs (AMD EPYC).", "Together these used 11 vCPU-minutes."]}}